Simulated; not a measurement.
{"material": "amorphous Si₇₅P₂₅ oxide", "nominal_atomic_percent": {"O": 68.0, "P": 8.0, "Si": 24.0}, "how_its_cells_were_made": "The learned potential PET-MAD-S 1.6 cooled 6 melts of about 100 atoms (starting temperature 4100 to 4500 K) at 91 to 99 K/ps, with its pressure corrected to DFT's, to 45% of their starting temperature, and then to 300 K in a few ps. VASP, in r²SCAN+rVV10 without spin, then relaxed each glass's atoms and volume at 0 K. Springs kept the hot anions from pairing. So fast a quench leaves more disorder than a real glass has, and the composition may really crystallise or unmix.", "cell": "Number 1 of 6. One cell's values scatter about the glass's.", "atoms_in_the_cell": {"O": 68, "P": 8, "Si": 24}, "structure": {"method": "A learned potential's quench, last relaxed in r²SCAN+rVV10 by our DFT code.", "cubic_cell_side_angstrom": 11.433, "positions_angstrom": {"O": [[6.61, 5.48, 10.51], [9.62, 2.7, 10.12], [8.61, 0.78, 0.31], [10.1, 1.04, 3.2], [1.14, 3.29, 3.92], [1.04, 0.82, 2.24], [4.28, 9.49, 11.39], [3.26, 11.21, 1.37], [10.74, 6.17, 6.7], [6.03, 5.89, 7.54], [6.3, 8.26, 6.62], [1.88, 7.06, 10.56], [2.97, 6.56, 3.38], [8.29, 6.93, 7.57], [3.65, 10.03, 6.78], [4.94, 3.88, 0.48], [3.58, 3.32, 5.06], [5.34, 5.6, 2.9], [7.8, 6.61, 2.78], [1.21, 9.27, 6.14], [10.46, 8.42, 0.6], [8.95, 6.96, 5.06], [2.57, 5.0, 0.33], [1.73, 9.87, 11.29], [7.27, 4.51, 1.39], [3.54, 3.3, 9.91], [4.0, 4.43, 7.74], [9.46, 2.37, 7.53], [7.09, 2.88, 10.76], [0.3, 1.95, 8.7], [7.9, 0.62, 9.51], [8.0, 2.27, 5.4], [2.84, 10.22, 4.31], [8.66, 7.23, 10.54], [9.16, 9.82, 10.2], [5.62, 2.12, 4.15], [6.65, 10.37, 11.08], [1.22, 6.73, 1.49], [2.78, 2.25, 7.85], [10.96, 10.36, 1.96], [4.48, 5.85, 5.45], [8.51, 9.82, 1.38], [2.93, 8.75, 1.83], [7.51, 8.94, 4.0], [0.32, 10.85, 4.22], [10.73, 4.43, 8.44], [1.58, 11.35, 7.68], [5.97, 3.7, 6.2], [7.27, 4.26, 3.96], [2.03, 8.94, 8.65], [11.04, 8.07, 9.53], [8.59, 4.64, 6.38], [1.69, 4.37, 8.69], [5.05, 7.95, 3.99], [5.76, 9.64, 2.13], [10.46, 3.31, 5.24], [6.53, 7.71, 9.1], [1.08, 8.37, 3.61], [1.23, 6.6, 8.05], [3.46, 1.55, 3.19], [3.92, 0.88, 5.52], [6.31, 7.81, 0.26], [5.44, 10.41, 4.66], [9.81, 8.36, 3.0], [1.04, 4.39, 6.26], [0.09, 5.33, 11.16], [0.89, 1.9, 6.06], [2.74, 2.36, 0.82]], "P": [[0.59, 3.27, 5.26], [2.96, 3.63, 8.52], [1.33, 5.96, 0.12], [9.84, 9.28, 1.73], [11.22, 0.17, 2.95], [2.94, 9.83, 0.67], [4.09, 2.07, 4.52], [6.75, 7.29, 7.6]], "Si": [[9.18, 6.15, 6.43], [8.49, 7.71, 3.74], [2.58, 1.16, 1.9], [8.12, 10.95, 10.77], [5.82, 9.34, 0.55], [6.48, 4.18, 0.03], [6.71, 3.09, 4.9], [7.06, 7.03, 10.49], [3.41, 3.63, 0.08], [1.35, 9.64, 4.58], [5.08, 4.95, 6.63], [4.47, 6.46, 3.95], [5.96, 9.23, 3.68], [2.13, 9.87, 7.35], [9.14, 3.13, 6.16], [2.05, 7.59, 2.58], [9.81, 8.38, 10.51], [1.34, 1.48, 7.57], [0.42, 5.27, 7.57], [1.15, 7.69, 9.21], [6.92, 5.26, 2.75], [4.02, 10.68, 5.34], [10.41, 2.89, 8.75], [8.31, 1.84, 10.52]]}}, "density": {"method": "The volume that VASP's r²SCAN+rVV10 gave after the learned potential's quench.", "known_error": "It was 4% from the measured density (root mean square) in 45 oxide glasses and dense films.", "g_per_cm3": 2.23}, "thermal_conductivity": {"method": "Calculated by the harmonic theory of Allen and Feldman, in r²SCAN+rVV10 without spin, by our plane-wave PAW DFT code. That relaxed the cell's atoms again at its volume, to 0.003 eV/Å, and found its force constants by perturbation theory, at 500 eV and Γ. They were interpolated to 4×4×4 wavevectors, with the long-ranged forces of the Born charges. A mode's diffusivity sums its couplings to the others by the heat flux, and we gave that sum's delta function a Gaussian's standard deviation of 1.5 meV, which is four spacings of the lower half of the modes. The modes have Bose–Einstein statistics, and the structure is frozen at every temperature. Anharmonicity, the long free paths of sound waves, any electrons' heat and a film's interfaces are left out.", "known_error": "It usually reads low, and it failed its check on films. For about 55 bulk oxide glasses at room temperature, it gave a median 0.8 of the measured value, and 0.65 to 1.1 for eight in ten. About a quarter of those were measured as diffusivities, which we multiplied by our own heat capacities. For 19 oxide and nitride films the median was 0.8 too, but that range was 0.5 to 1.6, and it predicted the changes between one laboratory's films no better than assuming none. In–Zn and In–Ga–Zn oxides read 0.45 to 0.75, and no oxide of Hf or Zr could be checked. Other temperatures are nearly unchecked, and the cold values can be much lower still, as Si₃N₄'s was at 100 K.", "at_300_k_w_per_m_k": 0.822, "along_x_y_and_z_at_300_k_w_per_m_k": [0.808, 0.912, 0.747], "by_temperature_w_per_m_k": {"100 K": 0.413, "150 K": 0.572, "200 K": 0.682, "250 K": 0.762, "300 K": 0.822, "400 K": 0.905, "500 K": 0.957, "600 K": 0.992}}, "dielectric_response": {"method": "Perturbation theory in r²SCAN+rVV10 by our DFT code, on a shifted 2×2×2 mesh, with the ions' part from the harmonic modes at Γ. One soft mode can dominate that part in a cell.", "known_error": "These weren't themselves checked against measurements. In 356 oxide cells both constants were a median 2% above those of a method in VASP, whose static constant erred by about 25% against measured oxides. That one was 1.6 to 1.8 times too high for five of nine films with much La or Zr, and only 0.4 to 0.6 of the four highest measured constants, those of Nb₂O₅, SrTa₂O₆, LaLuO₃ and a bismuth borate.", "electronic_dielectric_constant": 2.14, "static_dielectric_constant": 4.06, "mean_born_charges_e": {"O": -1.56, "P": 3.41, "Si": 3.28}}, "run_times": ["r²SCAN+rVV10 relaxation, perturbation theory with a field and Allen–Feldman sums in our DFT code (100 atoms): 451 s on 16 vCPUs (AMD EPYC)."]}